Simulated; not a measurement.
{"formula": "Hf5Co4Zn", "space_group": "P4/mmm", "property": "magnetic ground state among collinear orders", "method": {"name": "r²SCAN", "program": "dft", "known_error": "On metals of V to Ni other than oxides and halides in our tests, it told rightly whether a magnet has a net moment or is an antiferromagnet in 82 of 96, made strong magnets' net moments 14% too large on average, and gave moments to 13 of 22 that have no magnetic order. Its competing phases and elements may have used any of our builds. Put on one zero, their energies agreed within 0.13 meV per atom in nine of ten, but about one magnetic run in fifty ended in another state."}, "notes": ["The moments are spins alone, and a site's is that within a sphere whose radius is about 0.4 of its atom's shortest bond.", "A label such as Hf1 counts that element's sites, in the structure's order.", "The values with spin–orbit coupling rest on a further run, with no atom moved and the spins started along c. All the others leave it out.", "r²SCAN puts the magnetic metals Cr, Fe and Co too low in energy beside many of their compounds, so one that has been made can seem unstable, most of all where that element is among its competing phases.", "Plain r²SCAN's moments in the antiferromagnetic metals that we tested were about right where the measured ones are large, but 1 to 2 μB too high where those are about 2 μB or less. Plain r²SCAN also gives moments, small or large, to many metals that have no magnetic order."], "caution": "Some of these results are doubtful; see the notes after them.", "structure": {"cell": {"a": 3.18, "c": 16.109}, "sites": [["Hf", "1a", 0, 0, 0], ["Hf", "2g", 0, 0, 0.1962], ["Hf", "2g", 0, 0, 0.3925], ["Co", "2h", 0.5, 0.5, 0.098], ["Co", "2h", 0.5, 0.5, 0.2957], ["Zn", "1d", 0.5, 0.5, 0.5]], "relaxed_in": "r²SCAN", "starting_structure": "a calculated one from the Alexandria database"}, "values": {"magnetic_order": "antiferromagnetic", "kind_of_order_is_decided_in_this_method": false, "net_moment_μB_per_formula_unit": 0.0, "site_moments_μB": {"Hf1": [0.2, -0.2], "Hf2": [0.18, -0.18], "Co1": [1.44, -1.44], "Co2": [1.49, -1.49]}, "with_spin_orbit": {"sizes_of_spin_moments_μB": {"Hf": {"from": 0.03, "to": 0.2}, "Co": 1.47}}, "without_it_on_the_same_k_points": {"sizes_of_spin_moments_μB": {"Hf": {"from": 0.03, "to": 0.2}, "Co": 1.47}}, "list_of_orders": [{"order": "the ground state's order (spins opposed in none of the Co1–Co1 pairs at 3.15 Å, none of the Co1–Co2 pairs at 3.18 Å, none of the Co1–Co1 pairs at 3.18 Å and all of the Co2–Co2 pairs at 6.56 Å)", "energy_meV_per_magnetic_atom": -2.4}, {"order": "parallel spins", "energy_meV_per_magnetic_atom": 0}, {"order": "spins opposed in all of the Co1–Co1 pairs at 3.15 Å, none of the Co1–Co2 pairs at 3.18 Å, none of the Co1–Co1 pairs at 3.18 Å and all of the Co2–Co2 pairs at 6.56 Å", "energy_meV_per_magnetic_atom": 21}]}, "ground_state": {"method": "r²SCAN", "program": "dft", "energy_above_hull_meV_per_atom": 10}, "notes_on_the_results": {"notes": ["By their coarse meshes of k-points, the list's energies can be several meV off.", "The magnetic order is undecided, since the lowest states are too close to rank with confidence. One of them has a net moment of 4.0 μB per formula unit, and the values are for another. Spins are parallel out to 6.36 Å, and opposed in all of the Co2–Co2 pairs at 6.58 Å and in none of the Co1–Co2 pairs at 7.09 Å.", "This is the lowest state found from 26 collinear starts. The list's distances and energies, per Co, are from rougher runs with fewer k-points, on the structure relaxed from parallel spins. With the two compared states relaxed and with the full k-points, this state lies 1.1 meV per Co below parallel spins. The list leaves out further states, from +25 up."]}}